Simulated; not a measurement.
{"formula": "HgSe", "space_group": "P3_221", "property": "spin–orbit splittings at the band edges", "method": {"name": "r²SCAN with spin–orbit coupling", "program": "dft", "known_error": "In our tests on 11 semiconductors with no atom heavier than tellurium, r²SCAN's split-off energies were typically 5% under the measured ones (in Carrier and Wei, arXiv:cond-mat/0403409), while its gaps are usually too narrow, and its spin splittings have had only one test against measurement (Sakano et al., arXiv:1205.3005)."}, "notes": ["The bands, and so the gap, were made self-consistent with spin–orbit coupling, with no atom moved.", "Coordinates of k are in the reciprocal axes of the conventional cell.", "The remaining notes are on the crystal's structure and ground state.", "Without spin–orbit coupling, a narrow gap in r²SCAN+rVV10 of a compound of Sb, Te, Hg or Tl can be too wide as well as too narrow."], "structure": {"cell": {"a": 4.298, "c": 9.795}, "sites": [["Hg", "3a", 0.304, 0, "2/3"], ["Se", "3b", 0.4857, 0, "1/6"]], "relaxed_in": "r²SCAN+rVV10", "starting_structure": "a calculated one from the Materials Project"}, "values": {"r²SCAN_gap_without_the_coupling_eV": 1.05, "r²SCAN_gap_with_the_coupling_eV": 1.03, "valence_top_at": "near k = (0.06, 0, 0.41)", "conduction_bottom_at": "Γ", "valence_spin_splitting_meV": 32, "conduction_spin_splitting_meV": 0, "conduction_spin_splitting_coefficient_α_eV_Å": 0.07}, "measured": ["Measured on HgSe (F-43m): band gap 0.0 eV (zero-gap material)."], "ground_state": {"method": "r²SCAN+rVV10", "program": "dft", "energy_above_hull_meV_per_atom": 0, "magnetic_order": "none"}, "notes_on_the_results": {"notes": ["Without the coupling, neither edge is a threefold level that lies clear of the other bands, so no split-off energy is given.", "Spins at the valence edge: the band's two branches lie 32 meV apart. The edge lies 0.114 Å⁻¹ from A, where time reversal makes them meet, and 31 meV higher than the band there. At A another level lies only 5.9 meV away, so no one Rashba coefficient describes it. In the directions that were tried, a step of 0.004 Å⁻¹ parts the two levels nearest the gap as an α of up to 0.36 eV Å would, which doesn't count.", "Spins at the conduction edge: the band's two branches lie within 1 meV of each other. Near Γ they part by 2αk, with a linear coefficient α of 0.07 eV Å in every direction. The spins point towards the point or away from it, in a radial pattern. Their component along any one axis makes up at most 49% of their squared length, with each direction of k weighted by its splitting squared."]}, "run_times": {"this_property": ["r²SCAN single point, 2 runs (6 atoms): 5 s (81 k-points) and 7 s (243 k-points) on 4 vCPUs (AMD EPYC).", "r²SCAN single point with band energies, 4 runs (6 atoms, 81 k-points): from 7 s (bands at 9 k-points) to 16 s (bands at 69 k-points) on 4 vCPUs (Intel Xeon), summing to 42 s.", "r²SCAN+SOC single point with band energies (6 atoms, 81 k-points, with a search for the band edges): 89 s on 16 vCPUs (Intel Xeon).", "Together these used 27 vCPU-minutes."]}}